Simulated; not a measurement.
{"formula": "Fe4CoGa2", "space_group": "R-3m", "property": "vacancy", "of": {"defect": "Fe vacancy", "site": ["Fe", "6c", 0, 0, 0.4326], "charge": 0}, "method": {"name": "r²SCAN supercell, relaxed in a fixed cell", "program": "dft", "known_error": "In 25 pure metals the vacancy's energy was 0.3 eV from the measured one on average and up to 1.1 eV off; no alloy or metallic compound was checked, and of magnetic compounds only two oxides, whose O vacancies were 0.3 and 0.9 eV too high."}, "notes": ["It is in a ferromagnetic supercell of 77 atoms that repeats every 10.3 Å.", "In the compound the chemical potential of Fe is at most its element's, and wherever it is lower, the vacancy costs less by as much.", "An element's sites are numbered in the order in which the structure lists them.", "The remaining notes are on the crystal's structure and ground state.", "r²SCAN puts the magnetic metals Cr, Fe and Co too low in energy beside many of their compounds, so one that has been made can seem unstable, most of all where that element is among its competing phases.", "r²SCAN can give a metal moments that are too large, or that the real one lacks, and can choose the wrong order."], "values": {"formation_energy_with_its_atom_put_in_its_element_eV": 0.77, "the_same_with_no_atom_moved_eV": 1.08, "element_as": "ferromagnetic bcc Fe (space group Im-3m)", "change_of_net_moment_muB": -1.6}, "structure": {"cell": {"a": 4.099, "c": 17.492}, "sites": [["Fe", "6c", 0, 0, 0.137], ["Fe", "6c", 0, 0, 0.4326], ["Co", "3a", 0, 0, 0], ["Ga", "6c", 0, 0, 0.2812]], "relaxed_in": "r²SCAN", "starting_structure": "a calculated one from the Alexandria database"}, "ground_state": {"method": "r²SCAN", "program": "dft", "energy_above_hull_meV_per_atom": 64, "magnetic_order": "ferromagnetic"}, "notes_on_the_results": {"notes": ["Of the sites that DFT relaxed, the cheapest is Fe2.", "Relaxing moves the nearest atoms: 4 Fe by 0.05 Å inwards on average; 4 Ga by 0.04 to 0.20 Å inwards.", "A learned potential (PET-OMat) gave DFT its first guesses. It also pushed the atoms around this vacancy to look for other minima, and the lowest that it reached in that way led DFT to a higher form. Also relaxed: Fe2 from a pushed guess, 0.22 eV higher (its largest move is Fe's 1.18 Å and its shortest new contact is Fe–Fe at 2.47 Å); Fe1, 0.70 eV higher (its largest move is Ga's 0.30 Å). That comparison is only on the relaxation's coarser k-points."]}, "run_times": {"this_property": ["The learned potential PET-OMat, relaxations of a supercell with a vacancy (76 atoms, 2 defect positions): 39 s on 16 vCPUs (AMD EPYC).", "r²SCAN relaxation in a fixed cell, 3 runs (3×3×3 k-mesh, spin-polarised): from 4.5 min (76 atoms, 5 steps) to 6.9 min (76 atoms, 4 steps) on 16 vCPUs, summing to 18 min.", "r²SCAN relaxation in a fixed cell (76 atoms, 3×3×3 k-mesh, spin-polarised, 5 steps): 15 s on one H100 GPU.", "r²SCAN single point, 2 runs (7 atoms, spin-polarised): 37 s (297 k-points) and 16 min (1,980 k-points) on 4 vCPUs.", "r²SCAN single point, 2 runs (76 atoms, spin-polarised): 9 s (3×3×3 k-mesh) and 35 s (180 k-points) on one H100 GPU.", "r²SCAN single point (76 atoms, 3×3×3 k-mesh, spin-polarised): 2.5 min on 16 vCPUs (AMD EPYC 9R45).", "Together these used 6.7 vCPU-hours and 59 s of an H100.", "Its runs, timed or not, include those on the perfect crystal, but not any shared ones behind its element's energy."]}}